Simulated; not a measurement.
{"formula": "RbTl2CrBr6", "space_group": "R-3", "property": "refractive index and optical absorption", "method": {"name": "r²SCAN+U+rVV10 by independent particles, moved to HSE06's gap, without excitons, local fields, phonons or spin–orbit coupling", "program": "dft", "known_error": "We have no test on magnets, and in our tests on 54 other crystals with direct gaps over 1.2 eV, it missed the refractive index measured below the gap by 3% on average."}, "notes": ["In a magnet one shift for all transitions is crude, and those within an ion's own shell, which colour many such crystals, are missing. If p, d or f levels of Tl form a band edge, spin–orbit coupling mixes them, which can brighten a weak or forbidden transition, though not one that parity forbids.", "The onsets share the error of HSE06's gap. In our tests on 44 magnetic insulators of 3d metals, HSE06 missed the measured gap, mostly an edge of absorption, by 0.7 eV on average, and was usually too wide.", "Coordinates of k are in the reciprocal axes of the conventional cell.", "The remaining notes are on the crystal's structure and ground state.", "In our tests on five chlorides and bromides, the gap in r²SCAN with a U was up to 1.5 eV too narrow.", "r²SCAN+U+rVV10 can choose the wrong magnetic order, or give one to a crystal that really has none."], "caution": "The crystal's structure or ground state is in some doubt; see the notes after the results.", "structure": {"cell": {"a": 8.28, "c": 16.943}, "sites": [["Rb", "3a", 0, 0, 0], ["Tl", "6c", 0, 0, 0.2626], ["Cr", "3b", 0, 0, 0.5], ["Br", "18f", 0.0343, 0.2643, 0.5855]], "relaxed_in": "r²SCAN+U+rVV10 (U = 1 eV on Cr)", "starting_structure": "a calculated one from the Alexandria database"}, "values": {"refractive_index_at_long_wavelengths": 1.99, "electronic_permittivity": 3.97, "refractive_index_at_589_nm": 2.08, "birefringence_at_long_wavelengths": 0.003, "birefringence_at_589_nm": 0.004, "abbe_number": 14, "onset_of_direct_absorption_at_1_per_μm_eV": 3.09, "onset_above_band_gap_eV": 0.42, "onset_of_direct_absorption_at_10_per_μm_eV": 3.56, "direct_absorption_at_589_nm_per_μm": 0, "efficiency_of_an_ideal_solar_cell_0.5_μm_thick_by_direct_absorption_percent": 3.6}, "ground_state": {"method": "r²SCAN+U+rVV10", "program": "dft", "energy_above_hull_meV_per_atom": 54, "magnetic_order": "ferromagnetic"}, "notes_on_the_results": {"notes": ["Every transition is moved up by 0.84 eV, which makes the least direct gap 2.86 eV, as in HSE06. The band gap in HSE06 is 2.67 eV, and without phonons nothing is absorbed between the two.", "The transition across r²SCAN+U+rVV10's least direct gap, at the zone-boundary point k = (0, 0, 1.5), is forbidden or nearly so: its Kane energy 2|p|²/m is under 0.01 eV. The first transition at that point whose mean Kane energy is 1 eV or more lies 1.67 eV higher.", "The polarisations' onsets lie close together: their spread, from where one reaches 1 per μm to where all do, is 0.04 eV.", "Up to 10 eV, the mean ε₂, smoothed by 0.1 eV, has peaks of 1.7 at 3.7 eV, 5.5 at 5.5 eV, 5.8 at 6.7 eV and 2.8 at 8.7 eV.", "Sunlight (AM1.5G) offers 4.3 mA/cm² above the band gap of 2.67 eV, of which a film 500 nm thick on a mirror, with no reflection at its front, absorbs 1.7 by direct transitions. With only the radiative loss of a perfect absorber with that gap, a film's efficiency would be 3.6%.", "The remaining notes are on the crystal's structure and ground state.", "The crystal's relaxation moved far from the starting structure.", "The crystal's relaxation began in space group R3 with 10 atoms in the primitive cell, and ended within 0.03 Å of the higher symmetry of space group R-3.", "The spins lie 7.4 Å or more apart and hardly couple, so they would be paramagnetic at all but the lowest temperatures."]}, "run_times": {"this_property": ["HSE06 single point with band energies (10 atoms, 3×3×3 k-mesh, bands at 3 k-points, spin-polarised): 42 s on 16 vCPUs (Intel Xeon).", "r²SCAN+U+rVV10 single point with independent-particle optics (10 atoms, 256 k-points, 110 bands, k·p interpolation between the k-points, spin-polarised): 75 s on 16 vCPUs (Intel Xeon).", "r²SCAN+U+rVV10 single point with independent-particle optics (10 atoms, 256 k-points, 1 k-point for the optics, 26 empty bands, spin-polarised): 57 s on 16 vCPUs (Intel Xeon).", "Together these used 46 vCPU-minutes."]}}